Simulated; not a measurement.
{"formula": "IrF4", "space_group": "Cmce", "property": "relaxed structure and formation energy", "method": {"name": "r²SCAN+rVV10", "program": "Our DFT code, and our DFT code for spin–orbit coupling, in r²SCAN's locally collinear form", "known_error": "On layered crystals in our tests, it missed measured formation enthalpies by 0.08 eV per atom and volumes by 1.9% on average; but in 131 F-rich crystals, r²SCAN+rVV10, mostly without a U, made every volume smaller than the measured one, by 6% on average. Its competing phases and elements may have used any of our builds. Put on one zero, their energies agreed within 0.13 meV per atom in nine of ten, but about one magnetic run in fifty ended in another state."}, "notes": ["A learned potential took the relaxation's first steps, and DFT finished it. No distortion of lower symmetry was looked for, except any that an order of spins or orbitals brings, so the crystal may be unstable against one.", "The values with spin–orbit coupling rest on a further run, with no atom moved and the spins started along c. All the others leave it out. In our tests on six compounds, our DFT code and VASP differed by 0.01 eV per atom on average in the coupling's effect on the formation energy.", "The hull is built from a list of measured and predicted phases of these elements, in the same method. Most of those were relaxed by a learned potential and then loosely by DFT, which in a few left the potential's cell as it was.", "In our tests the cohesive energies of 22 transition metals missed by 0.4 eV per atom on average, and a compound carries its elements' errors in proportion.", "A label such as F1 counts that element's sites, in the structure's order.", "The formation energy is relative to fcc Ir and F₂ molecules.", "Without a U, the gap in r²SCAN+rVV10 of a compound with moments on an open d shell can be several times too narrow.", "The magnetic orders were compared without spin–orbit coupling, which is strong on Ir, and can change which is lowest.", "r²SCAN+rVV10 can choose the wrong magnetic order, or give one to a crystal that really has none."], "caution": "Some of these results are doubtful; see the notes after them.", "structure": {"cell": {"a": 5.484, "b": 9.45, "c": 4.682}, "sites": [["Ir", "4a", 0, 0, 0], ["F", "8e", 0.25, 0.0882, 0.25], ["F", "8f", 0, 0.1559, 0.7499]], "relaxed_in": "r²SCAN+rVV10", "before_relaxation": {"source": "a calculated one from the Alexandria database", "space_group": "Cmce", "cell": {"a": 5.566, "b": 10.28, "c": 4.844}, "sites": [["Ir", "4a", 0, 0, 0], ["F", "8e", 0.25, 0.0803, 0.25], ["F", "8f", 0, 0.1514, 0.7723]]}}, "values": {"formation_energy_eV_per_atom": -1.55, "energy_above_hull_meV_per_atom": 43, "cohesive_energy_eV_per_atom": 3.78, "band_gap_eV": 0.26, "gap_is_direct": false, "least_direct_gap_eV": 0.33, "density_g_per_cm3": 7.34, "volume_Å3_per_atom": 12.13, "magnetic_order": "ferromagnetic", "kind_of_order_is_decided_in_this_method": false, "net_moment_μB_per_formula_unit": 1.0, "formation_energy_with_spin_orbit_eV_per_atom": -1.595, "band_gap_with_spin_orbit_eV": 0.47, "dimensions_of_bonding": 2, "is_polar": false, "nearest_neighbours_Å": {"Ir–F": 1.88}, "neighbours": {"Ir": "6 F (2 at 1.88 and 4 at 1.99 Å) [IrF₆ octahedron]", "F1": "2 Ir at 1.99 Å (130° apart)", "F2": "1 Ir at 1.88 Å"}, "shortest_distances_of_other_pairs_Å": {"Ir–Ir": 3.61}, "lowest_mixture_of_other_formulas": [{"formula": "IrF3", "space_group": "R-3c", "share_of_atoms": 0.533, "formation_energy_eV_per_atom": -1.545, "structure_is_from": "the Materials Project"}, {"formula": "IrF6", "space_group": "Pnma", "share_of_atoms": 0.467, "formation_energy_eV_per_atom": -1.646, "structure_is_from": "the Materials Project"}], "energy_above_that_mixture_meV_per_atom": 42}, "notes_on_the_results": {"notes": ["Through its 6 F, Ir shares corners with 4 Ir (Ir–F–Ir 130°).", "The strongest bonds, judged by their lengths, form layers, and the shortest contact between those is F–F at 2.78 Å.", "The crystal lies 43 meV per atom above another structure of this formula, one from the Materials Project in space group Fdd2. That structure has a formation energy of −1.592 eV per atom and 12.3 Å³ per atom, and is listed with 10 atoms in its primitive cell. On its own mesh of k-points, that structure's gap is 0.3 eV in r²SCAN+rVV10 (a full calculation may find another magnetic order, and a gap that differs by about 1 eV). The Materials Project or the COD lists a sample in that space group.", "The magnetic order is undecided, since an order that lay near or below parallel spins in rougher runs has no final run on this structure.", "A distortion to a lower symmetry strains the crystal by up to 0.4% and shifts atoms by up to 0.09 Å, which is averaged out in the structure that is given. Before that averaging, Ir has 6 F (2 at 1.88, 2 at 1.97 and 2 at 2.00 Å).", "The band gap is indirect, from a point near k = (0.44, 0.32, 0) to Γ. Both edges of the gap belong to the minority spin. The least direct gap within one spin lies at a point near k = (0.28, 0.22, 0). Here k is in the reciprocal axes of the conventional cell.", "Spin–orbit coupling takes its largest spin moment from 0.45 to 0.14 μB.", "The two runs' gaps are 0.49 eV with the coupling and 0.29 eV without it, and the gap that is given adds that change to the ground state's own. With the coupling, single spins ended up to 29° from their starting order and axis, so its changes include that.", "With spin–orbit coupling, Ir's spin density can point many ways within each atom, and r²SCAN has no unique form for that. The run with it takes the locally collinear form, which follows the spin's direction at each point. The gap and Ir's spin can depend strongly on that choice, and on the code. The projected form, which is our DFT code's default and takes only the spin along one axis, tends to give narrower gaps, and the multicollinear form wider ones. None is known to be the most accurate. We haven't tested this form's energies or densities of states against another code."]}, "run_times": {"relaxation_and_ground_state": ["The learned potential PET-MAD, first guess at the structure, which DFT may not use (10 atoms): 13 s on 4 vCPUs (AMD EPYC).", "Our DFT code, r²SCAN+rVV10 single point, 13 runs: from 7 s (10 atoms, 90 k-points, light settings) to 16 s (10 atoms, 128 k-points, spin-polarised, light settings) on 4 vCPUs (Intel Xeon), summing to 2.6 min.", "Our DFT code, r²SCAN+rVV10 single point, 10 runs (spin-polarised): from 5 s (20 atoms, 64 k-points, light settings) to 19 s (20 atoms, 96 k-points, light settings) on 16 vCPUs (AMD EPYC), summing to 1.9 min.", "Our DFT code, r²SCAN+rVV10 relaxation, 10 runs (spin-polarised): from 11 s (10 atoms, 144 k-points, 8 steps) to 2.1 min (20 atoms, 192 k-points, 9 steps) on 16 vCPUs, summing to 7.3 min.", "Our DFT code, r²SCAN+rVV10 single point with band energies, 2 runs (10 atoms, 336 k-points, spin-polarised): 17 s (bands at 37 k-points) and 23 s (bands at 486 k-points) on 16 vCPUs.", "Our DFT code, r²SCAN+rVV10 single point with band energies (10 atoms, 120 k-points, bands at 20 k-points, spin-polarised): 40 s on 4 vCPUs (Intel Xeon).", "Our DFT code, r²SCAN+rVV10+SOC single point with band energies (10 atoms, 120 k-points, bands at 20 k-points, with a search for the band edges over many further k-points): 12 min on 4 vCPUs (Intel Xeon).", "Together these used 3.6 vCPU-hours."]}}